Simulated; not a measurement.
{"material": "amorphous La₀.₈Y₀.₂O₁.₀₉N₀.₂₇ on monolayer MoSe₂", "family": "amorphous insulators on monolayer channels", "design": {"channel": "MoSe2", "host": "La", "guest": "Y", "share": 0.2, "nitrogen": 0.2}, "what": "one periodic stack of partly crystallised La₀.₈Y₀.₂O₁.₀₉N₀.₂₇ and monolayer MoSe₂, with two interfaces", "formula": "La36Mo12Y9H8N13O52Se24", "method": "A stack is periodic, with one perfect trigonal prismatic sheet of 12 formula units between the two faces of a film of the insulator. The film was melted and quenched alone by the learned potential PET-MAD, with every mass set to 25 u, and four hydrogens on each face, which extra anions balance (two H₂O in an oxide). Restraints kept it within 21 Å, the anions apart, and each hydrogen on an anion near its face. That potential, with D3's dispersion, laid the sheet on the film and set the stack's height. Then r²SCAN+rVV10 relaxed its atoms for up to about eight steps at Γ, and r²SCAN at one other k-point lined up the sheet and the film's middle by the potentials at their atoms. The insulator's edges are medians over 6 cells of the glass alone, which PET-MAD quenched and r²SCAN relaxed. They are from PBE0 with 1/ε∞ of exact exchange, in one snapshot of PET-MAD's zero-point and 300 K vibrations. The sheet is cut from the 2H crystal, as r²SCAN+rVV10 relaxes that. Its edges are the free sheet's in HSE06, each moved as spin–orbit coupling moves r²SCAN's. The code is our DFT code, but for the crystal, the spin–orbit shifts and the glass's ε∞, which are VASP's.", "check_against_measurements": {"summary": "This method failed its check, against 20 barriers for holes by photoemission on MoS₂ and WS₂ of one or more layers. A change of insulator was 1.31 eV off (root mean square), where 0.5 was allowed and predicting no change gives 1.28. The values were 1.0 eV off, and the worst, one each of TiO₂ and ZnO, 2.5 eV. Three changes of channel on silica were 0.95 eV off, against 0.57. Six conduction edges by internal photoemission were from 0.4 eV too low to 1.4 eV too high. These figures are from before hydrogen was tethered to the anions in the melt. The channel's gap, which the barrier for electrons subtracts, is unchecked, as are the density, the permittivity and the bonds.", "properties": {}}, "caveats": ["The barriers rest on the dipoles of the film's faces, which the potential and the assumed amount of hydrogen set, and the standard errors leave that out. The potential feels no long-range field, and nothing keeps a film unpolarised. So a stack's barriers are for the film's middle, between faces whose own can differ by 2 eV. An insulator that is grown on a sheet may meet it quite differently, and its screening of the sheet's gap isn't included.", "A stack has a gap if r²SCAN gives it over 0.3 eV at its one k-point. The others are averaged in, and the mean is unsound if they are the majority.", "By our own rule, a cell is partly crystallised if its cations' strongest Bragg peak is over half a perfect crystal's. Glassy ones have 0.15 to 0.4 of it, and some lie between.", "The hybrid's gaps of these glasses can miss those of real films by about 2 eV either way. Silica's is 9.9 eV against a measured 8.9 (Afanas'ev and Stesmans, 2000).", "The quick quench leaves defects in some films, such as molecules of water, or silicon with under four anions."], "this_stack": {"electron_barrier_ev": null, "hole_barrier_ev": null, "r2scan_gap_at_one_k_point_ev": 0.106}, "mean_of_all_stacks": {"electron_barrier_ev": null, "hole_barrier_ev": null, "percent_with_a_gap": 6.25}, "partly_crystallised": true, "strongest_bragg_peak_of_the_cations": 0.659, "closest_pair_across_without_hydrogen": {"atoms": "Se–O", "angstrom": 2.72}, "hydrogens_on_no_anion": 0, "oxygens_with_two_or_more_hydrogens": 0, "quench_ps": 15.6, "structure_from_learned_potential": {"lattice_angstrom": [[11.46, 0.0, 0.0], [-5.73, 9.924, 0.0], [0.0, 0.0, 25.8]], "sites_fractional": [["Mo", 0.1886, 0.6753, 0.0567], ["Se", 0.8545, 0.3413, 0.9922], ["Se", 0.8558, 0.3413, 0.1198], ["Mo", 0.3549, 0.0066, 0.0582], ["Se", 0.0211, 0.6758, 0.9929], ["Se", 0.0222, 0.6717, 0.1217], ["Mo", 0.1871, 0.1745, 0.0586], ["Se", 0.8559, 0.8405, 0.9946], ["Se", 0.8538, 0.8416, 0.123], ["Mo", 0.3553, 0.5091, 0.0579], ["Se", 0.022, 0.1728, 0.9934], ["Se", 0.0215, 0.1761, 0.1221], ["Mo", 0.5198, 0.8418, 0.0574], ["Se", 0.1892, 0.5079, 0.9924], ["Se", 0.1879, 0.5079, 0.1197], ["Mo", 0.5215, 0.341, 0.0584], ["Se", 0.1849, 0.0056, 0.9962], ["Se", 0.188, 0.0074, 0.1227], ["Mo", 0.6892, 0.6755, 0.0584], ["Se", 0.3543, 0.3416, 0.9951], ["Se", 0.3546, 0.3421, 0.1225], ["Mo", 0.8558, 0.008, 0.0579], ["Se", 0.5236, 0.6765, 0.9943], ["Se", 0.5215, 0.6758, 0.1219], ["Mo", 0.6878, 0.1753, 0.057], ["Se", 0.3545, 0.842, 0.9927], ["Se", 0.3537, 0.8401, 0.1223], ["Mo", 0.8555, 0.5087, 0.057], ["Se", 0.5217, 0.1746, 0.9941], ["Se", 0.521, 0.1734, 0.1218], ["Mo", 0.0196, 0.8385, 0.0592], ["Se", 0.6866, 0.5082, 0.9938], ["Se", 0.6894, 0.5084, 0.1219], ["Mo", 0.022, 0.3408, 0.0565], ["Se", 0.6885, 0.0076, 0.9934], ["Se", 0.6881, 0.0098, 0.1202], ["O", 0.2249, 0.651, 0.6374], ["Y", 0.2294, 0.4442, 0.8237], ["O", 0.8934, 0.8566, 0.4802], ["O", 0.4177, 0.5282, 0.8802], ["La", 0.0265, 0.6107, 0.5862], ["La", 0.3792, 0.2338, 0.6203], ["O", 0.9287, 0.0152, 0.7229], ["La", 0.2706, 0.9952, 0.8745], ["Y", 0.6634, 0.8616, 0.2208], ["O", 0.1672, 0.9092, 0.4353], ["N", 0.4221, 0.0427, 0.6001], ["N", 0.6201, 0.6918, 0.3899], ["O", 0.0431, 0.2146, 0.3385], ["O", 0.3916, 0.6409, 0.7848], ["La", 0.5369, 0.4539, 0.2482], ["La", 0.4164, 0.5014, 0.7165], ["O", 0.6527, 0.4883, 0.327], ["O", 0.4245, 0.9113, 0.7344], ["O", 0.6348, 0.3129, 0.2399], ["Y", 0.9743, 0.7218, 0.4687], ["O", 0.7908, 0.8501, 0.8668], ["La", 0.3872, 0.1096, 0.4121], ["O", 0.4909, 0.3371, 0.4491], ["O", 0.1493, 0.7225, 0.5098], ["La", 0.4587, 0.4537, 0.3809], ["La", 0.6959, 0.8696, 0.6932], ["La", 0.2962, 0.8893, 0.6632], ["O", 0.1092, 0.5412, 0.8073], ["La", 0.7073, 0.4915, 0.755], ["O", 0.8382, 0.5747, 0.5337], ["La", 0.2931, 0.6511, 0.4704], ["N", 0.9707, 0.6992, 0.26], ["Y", 0.2865, 0.9623, 0.5297], ["O", 0.7402, 0.2473, 0.5713], ["O", 0.419, 0.881, 0.8463], ["O", 0.0114, 0.9361, 0.3398], ["La", 0.7293, 0.2702, 0.6587], ["O", 0.057, 0.17, 0.4898], ["O", 0.4326, 0.1407, 0.8158], ["La", 0.1308, 0.8128, 0.3453], ["N", 0.5775, 0.3813, 0.6735], ["La", 0.5859, 0.0733, 0.7883], ["O", 0.9694, 0.3703, 0.6473], ["O", 0.5019, 0.8484, 0.4308], ["O", 0.973, 0.1396, 0.5941], ["Y", 0.6576, 0.0787, 0.4383], ["N", 0.602, 0.1575, 0.363], ["La", 0.949, 0.2677, 0.5302], ["N", 0.593, 0.946, 0.2771], ["N", 0.2107, 0.4542, 0.5245], ["O", 0.1257, 0.757, 0.7333], ["N", 0.7321, 0.4458, 0.8439], ["O", 0.8241, 0.3528, 0.7502], ["O", 0.6742, 0.9124, 0.7815], ["La", 0.6827, 0.582, 0.6168], ["Y", 0.2843, 0.7552, 0.7858], ["La", 0.1529, 0.4532, 0.3247], ["O", 0.836, 0.8289, 0.6243], ["N", 0.49, 0.0794, 0.4885], ["Y", 0.2765, 0.3047, 0.4954], ["O", 0.3065, 0.5276, 0.3996], ["La", 0.9184, 0.046, 0.8134], ["N", 0.7607, 0.1346, 0.85], ["La", 0.5603, 0.7798, 0.8487], ["La", 0.9929, 0.9746, 0.5604], ["O", 0.8669, 0.0196, 0.2406], ["La", 0.9992, 0.0448, 0.4166], ["O", 0.2441, 0.2059, 0.401], ["La", 0.6573, 0.794, 0.4713], ["O", 0.061, 0.2742, 0.8662], ["O", 0.7491, 0.0241, 0.506], ["La", 0.5166, 0.3629, 0.8704], ["O", 0.7831, 0.0082, 0.3921], ["La", 0.7703, 0.3971, 0.3778], ["N", 0.3438, 0.3753, 0.2954], ["La", 0.28, 0.1717, 0.7619], ["La", 0.8711, 0.4488, 0.2402], ["La", 0.8193, 0.1275, 0.3168], ["O", 0.47, 0.7375, 0.5362], ["La", 0.0365, 0.5243, 0.7139], ["La", 0.8834, 0.3787, 0.8454], ["La", 0.594, 0.9977, 0.5702], ["O", 0.1029, 0.8405, 0.5999], ["O", 0.1258, 0.0217, 0.8195], ["O", 0.2818, 0.3788, 0.6442], ["Y", 0.3414, 0.568, 0.5941], ["O", 0.2515, 0.701, 0.3383], ["O", 0.3439, 0.179, 0.9102], ["O", 0.8955, 0.5853, 0.6634], ["O", 0.2132, 0.0616, 0.6831], ["O", 0.2405, 0.1247, 0.5409], ["O", 0.0947, 0.4814, 0.237], ["O", 0.921, 0.6481, 0.391], ["O", 0.6434, 0.6916, 0.2604], ["O", 0.6776, 0.0484, 0.6592], ["O", 0.4769, 0.4095, 0.7858], ["O", 0.5295, 0.6554, 0.6475], ["O", 0.4962, 0.4159, 0.5599], ["La", 0.6352, 0.3304, 0.513], ["La", 0.4847, 0.7779, 0.3482], ["La", 0.0562, 0.228, 0.674], ["O", 0.7535, 0.6998, 0.7241], ["O", 0.303, 0.0394, 0.3193], ["La", 0.5104, 0.1009, 0.2791], ["Y", 0.1945, 0.1611, 0.3173], ["N", 0.192, 0.3274, 0.7528], ["N", 0.9045, 0.3741, 0.3166], ["O", 0.7946, 0.3037, 0.4579], ["La", 0.7903, 0.7274, 0.3335], ["La", 0.9776, 0.8317, 0.6925], ["H", 0.9405, 0.0526, 0.2165], ["H", 0.1572, 0.5079, 0.2086], ["H", 0.9432, 0.7555, 0.2378], ["H", 0.0578, 0.7171, 0.2417], ["H", 0.0555, 0.251, 0.9024], ["H", 0.399, 0.5253, 0.9168], ["H", 0.8266, 0.8216, 0.8946], ["H", 0.7697, 0.1235, 0.8891]]}, "structure_after_r2scan": {"lattice_angstrom": [[11.46, 0.0, 0.0], [-5.73, 9.924, 0.0], [0.0, 0.0, 25.8]], "sites_fractional": [["Mo", 0.2064, 0.6683, 0.0582], ["Se", 0.8699, 0.3372, 0.9932], ["Se", 0.8712, 0.3365, 0.1226], ["Mo", 0.3801, 0.0036, 0.0585], ["Se", 0.0381, 0.6693, 0.9941], ["Se", 0.0388, 0.6672, 0.1233], ["Mo", 0.2043, 0.1721, 0.0588], ["Se", 0.8719, 0.8355, 0.993], ["Se", 0.8707, 0.8363, 0.1255], ["Mo", 0.3711, 0.5127, 0.0591], ["Se", 0.0345, 0.1695, 0.9955], ["Se", 0.0344, 0.1704, 0.1211], ["Mo", 0.5371, 0.8369, 0.0581], ["Se", 0.2058, 0.5058, 0.9923], ["Se", 0.2047, 0.5053, 0.1239], ["Mo", 0.5435, 0.3333, 0.0593], ["Se", 0.2031, 0.0001, 0.9977], ["Se", 0.2058, 0.0021, 0.1216], ["Mo", 0.708, 0.6777, 0.059], ["Se", 0.3752, 0.3431, 0.9972], ["Se", 0.3744, 0.3406, 0.1218], ["Mo", 0.8649, 0.9943, 0.0582], ["Se", 0.5409, 0.6741, 0.9937], ["Se", 0.5383, 0.6725, 0.1235], ["Mo", 0.7008, 0.172, 0.0583], ["Se", 0.3721, 0.8354, 0.9928], ["Se", 0.371, 0.835, 0.1237], ["Mo", 0.8721, 0.5025, 0.0583], ["Se", 0.539, 0.1702, 0.9932], ["Se", 0.538, 0.1679, 0.1249], ["Mo", 0.0301, 0.8294, 0.0597], ["Se", 0.7042, 0.5054, 0.9947], ["Se", 0.7072, 0.5068, 0.1231], ["Mo", 0.0402, 0.3448, 0.058], ["Se", 0.7032, 0.0041, 0.9932], ["Se", 0.7048, 0.0071, 0.1215], ["O", 0.251, 0.6692, 0.6353], ["Y", 0.214, 0.4659, 0.8252], ["O", 0.875, 0.8384, 0.4796], ["O", 0.4112, 0.5516, 0.877], ["La", 0.0412, 0.6039, 0.5898], ["La", 0.3675, 0.2416, 0.6112], ["O", 0.9375, 0.0327, 0.7215], ["La", 0.2846, 0.0272, 0.8742], ["Y", 0.6629, 0.8564, 0.2193], ["O", 0.1498, 0.9022, 0.4399], ["N", 0.4299, 0.0545, 0.5724], ["N", 0.5962, 0.6816, 0.3854], ["O", 0.0445, 0.1986, 0.3406], ["O", 0.3758, 0.6656, 0.7865], ["La", 0.5352, 0.4462, 0.2471], ["La", 0.4005, 0.5339, 0.7166], ["O", 0.6516, 0.4844, 0.3256], ["O", 0.4081, 0.939, 0.737], ["O", 0.6414, 0.3076, 0.243], ["Y", 0.9437, 0.6945, 0.4734], ["O", 0.7865, 0.8726, 0.867], ["La", 0.3828, 0.0924, 0.4172], ["O", 0.5366, 0.326, 0.4367], ["O", 0.1247, 0.7053, 0.5084], ["La", 0.4532, 0.4351, 0.3815], ["La", 0.7042, 0.8789, 0.691], ["La", 0.3194, 0.9029, 0.6572], ["O", 0.0926, 0.561, 0.8101], ["La", 0.6957, 0.4941, 0.7444], ["O", 0.819, 0.5555, 0.5382], ["La", 0.2781, 0.6496, 0.4672], ["N", 0.9801, 0.6927, 0.2637], ["Y", 0.2342, 0.9428, 0.5282], ["O", 0.7341, 0.2363, 0.57], ["O", 0.4093, 0.9076, 0.8465], ["O", 0.0065, 0.9214, 0.3406], ["La", 0.7264, 0.2679, 0.6553], ["O", 0.0363, 0.1853, 0.4816], ["O", 0.4303, 0.1707, 0.8101], ["La", 0.1161, 0.7922, 0.3514], ["N", 0.5855, 0.3712, 0.6586], ["La", 0.5877, 0.1009, 0.7834], ["O", 0.9739, 0.3891, 0.6452], ["O", 0.4982, 0.8554, 0.4344], ["O", 0.9438, 0.1441, 0.5956], ["Y", 0.6684, 0.0679, 0.4391], ["N", 0.5975, 0.1322, 0.3651], ["La", 0.9368, 0.2836, 0.5289], ["N", 0.5905, 0.9405, 0.2741], ["N", 0.1827, 0.4611, 0.5299], ["O", 0.1352, 0.7652, 0.7222], ["N", 0.7217, 0.4603, 0.8341], ["O", 0.8123, 0.3479, 0.7502], ["O", 0.6683, 0.9257, 0.7777], ["La", 0.6892, 0.5884, 0.6126], ["Y", 0.2718, 0.7797, 0.7865], ["La", 0.143, 0.436, 0.3343], ["O", 0.8379, 0.835, 0.6198], ["N", 0.4639, 0.0608, 0.5136], ["Y", 0.2478, 0.3265, 0.4912], ["O", 0.2841, 0.4684, 0.421], ["La", 0.9166, 0.062, 0.8111], ["N", 0.7414, 0.137, 0.8498], ["La", 0.5562, 0.8141, 0.8488], ["La", 0.9609, 0.9885, 0.554], ["O", 0.8674, 0.0029, 0.2442], ["La", 0.0019, 0.0292, 0.4177], ["O", 0.2521, 0.1867, 0.3989], ["La", 0.6394, 0.7707, 0.4703], ["O", 0.048, 0.2895, 0.8666], ["O", 0.7461, 0.0015, 0.5073], ["La", 0.5136, 0.3917, 0.8636], ["O", 0.7789, 0.9958, 0.3919], ["La", 0.7506, 0.3809, 0.3809], ["N", 0.3461, 0.3545, 0.2971], ["La", 0.2761, 0.1898, 0.7558], ["La", 0.8775, 0.4423, 0.2445], ["La", 0.8211, 0.1189, 0.317], ["O", 0.4623, 0.728, 0.5316], ["La", 0.0279, 0.5272, 0.7174], ["La", 0.8671, 0.3904, 0.8458], ["La", 0.5826, 0.9761, 0.5676], ["O", 0.1152, 0.8394, 0.6014], ["O", 0.133, 0.0573, 0.8201], ["O", 0.2849, 0.3804, 0.6468], ["Y", 0.3522, 0.5649, 0.589], ["O", 0.2435, 0.677, 0.3635], ["O", 0.3908, 0.2064, 0.9138], ["O", 0.8942, 0.593, 0.6643], ["O", 0.2278, 0.0695, 0.678], ["O", 0.2088, 0.1227, 0.5365], ["O", 0.1149, 0.4957, 0.2473], ["O", 0.9023, 0.6339, 0.3942], ["O", 0.6404, 0.6831, 0.2566], ["O", 0.6303, 0.0307, 0.6593], ["O", 0.4688, 0.4269, 0.775], ["O", 0.5368, 0.6667, 0.6458], ["O", 0.4639, 0.4313, 0.5523], ["La", 0.62, 0.3151, 0.5194], ["La", 0.4869, 0.7926, 0.3499], ["La", 0.0565, 0.2437, 0.6712], ["O", 0.7577, 0.7104, 0.7207], ["O", 0.2997, 0.0163, 0.3261], ["La", 0.5078, 0.0947, 0.2816], ["Y", 0.1925, 0.1416, 0.317], ["N", 0.1752, 0.3595, 0.752], ["N", 0.9066, 0.3629, 0.3202], ["O", 0.7808, 0.289, 0.4608], ["La", 0.7774, 0.7188, 0.3333], ["La", 0.9881, 0.8386, 0.685], ["H", 0.9478, 0.0279, 0.2245], ["H", 0.1768, 0.5238, 0.2185], ["H", 0.9504, 0.7523, 0.2453], ["H", 0.0613, 0.709, 0.242], ["H", 0.0431, 0.2648, 0.9026], ["H", 0.3911, 0.5453, 0.9136], ["H", 0.8171, 0.825, 0.889], ["H", 0.7655, 0.133, 0.8881]]}, "definitions": "The barrier for holes is the channel's valence edge less the insulator's, and that for electrons is the insulator's conduction edge less the channel's. By our own rule, the glass's valence edge passes over one filled level for every 20 anions, which in oxides usually puts it 0.2 to 0.7 eV under the highest, and with nitrogen can put it further. Its conduction edge passes over up to as many empty levels that are spread over fewer than ten atoms.", "notes_on_the_results": {"why_null": "Most of this design's stacks have no gap, so charge can cross their interfaces and pin the line-up. The mean barriers are left null, as are those of each stack with no gap."}, "run_times": ["r²SCAN and HSE06 on the channel in our DFT code, 2 runs (3 to 12 atoms): 10 to 58 s each on 16 vCPUs (AMD EPYC).", "melt, quench and vibrations of the glass with PET-MAD, 6 runs (92 atoms): 670 to 2,050 s each on 4 vCPUs (AMD EPYC, Intel Xeon).", "r²SCAN relaxation of the glass in our DFT code, 6 runs (92 atoms): 387 to 1,083 s each on 16 vCPUs (AMD EPYC, Intel Xeon).", "levels of the glass in our DFT code, once with HSE06 and twice with dielectric-dependent PBE0, 6 runs (92 atoms): 293 to 588 s each on 16 vCPUs (AMD EPYC, Intel Xeon).", "melt and quench of the film with PET-MAD, 16 runs (118 atoms): 1,355 to 2,340 s each on 4 vCPUs (AMD EPYC).", "relaxation of the sheet on the film with PET-MAD and D3, 16 runs (154 atoms): 227 to 676 s each on 4 vCPUs (AMD EPYC, Intel Xeon).", "r²SCAN+rVV10 relaxation of the stack in our DFT code, 16 runs (154 atoms): 108 to 465 s each on 16 vCPUs (AMD EPYC, Intel Xeon)."]}